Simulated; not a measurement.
{"material": "amorphous SiO₂/largely crystalline HfO₂ with an oxide layer of 75% Ga and 25% Ge", "family": "dipole layers between amorphous silica and largely crystalline hafnia", "design": {"dopant": "Ge", "codopant": "Ga", "share": 75}, "added_cations_1e14_per_cm2": {"Ga": 5.44, "Ge": 1.81}, "method": "Learned potentials made this structure. NEP89 quenched the two films, and PET-MAD relaxed them, and then, with every mass set to 25 u, melted the middle of the stack at 5000 K, held it at 3200 K for 4.5 ps, cooled it to 1400 K in 9 ps and then to 100 K, and relaxed it. r²SCAN at 500 eV (PAW, Γ point, dipole correction) then relaxed it for up to 12 steps, towards 0.12 eV/Å. Atoms tagged 0 stayed where the potentials put them, and those tagged 2 moved as one body. The undoped stacks' and crystalline oxides' values were calculated beforehand in the DFT code, with the same PAW files. A threshold shift is the vacuum step of a blank, which is the same stack with a layer of HfO₂, less this stack's.", "check_against_measurements": "This method missed its check: for six elements, differences between mean shifts were 0.32 V off, where 0.25 was allowed and predicting no change gives 0.44. That supports a large change's direction, and not its size. The other quantities are unchecked. No measured shift was compared for Ga. No measured shift was compared for Ge.", "limits": "There is no silicon channel, gate metal or fixed charge, and the layer was put at the interface by hand. The potentials have no explicit long-range electrostatics. PET-MAD's energies favour large dipoles more than r²SCAN's do, so it probably exaggerates differences between layers. The slab's free faces can set its gap. The melt's height is fixed by an assumed volume for each oxide, which the added thickness mostly repeats.", "note": "This is one small glass. Its step scatters from glass to glass by 0.6 to 1.2 V, depending on the layer, so only the mean of many is a prediction. A state's shares are as the DFT code divides it among the atoms, and another division would give other shares.", "zero_of_the_shifts": "The blank only adds HfO₂ to HfO₂, which should shift nothing, yet its vacuum step lies 0.26 ± 0.05 V from that of the stack with no layer, for an unknown cause. So the zero of these shifts is unsure by about that much, and those from the blank were mostly more negative than the measured ones.", "threshold_shift_of_all_cells_V": {"mean": 0.175, "standard_error": 0.072, "cells": 128, "mean_from_the_stack_with_no_layer": 0.44}, "r2SCAN": {"vacuum_step_hafnia_less_silica_eV": -2.197, "slab_gap_eV": 4.107, "highest_filled_state_shares": {"Si": 0.04, "O": 0.96, "Hf": 0.0, "Ga": 0.01, "Ge": 0.0}, "lowest_empty_state_shares": {"Si": 0.0, "O": 0.39, "Hf": 0.6, "Ga": 0.0, "Ge": 0.0}, "threshold_shift_V": 0.718, "largest_force_left_eV_per_angstrom": 0.064, "dopants": {"Ga": {"effective_coordination_number": 4.37, "oxygen_bond_angstrom": 1.888, "share_of_its_oxygens_on_Si": 0.32, "share_of_its_oxygens_on_Hf": 0.58}, "Ge": {"effective_coordination_number": 4.37, "oxygen_bond_angstrom": 1.793, "share_of_its_oxygens_on_Si": 0.22, "share_of_its_oxygens_on_Hf": 0.56}}, "Si_O_Si_bridges": 44, "oxygens_on_one_Si": 8, "O_O_bonds": 0}, "structure_from_the_learned_potentials": {"cell_angstrom": [10.5, 10.5, 29.0], "elements": "Si O Si O O O O O O Si O O Si O O O Si O O O Si O O O Si O O O O O Si O Si Si Si Si Si Si O O O O O Si Si O O O Si O O Si O Si Si O O Si O Si O O O O Si O O O O O Si O O Hf O O O O O O O O Hf Hf O Hf O O Hf O O O O O O O O O Hf Hf Hf Hf Hf Hf Hf O Hf O O O O O Hf Hf Hf Hf O O O Hf O O O Hf O O O Hf O O O O O Hf Hf O O O O Hf O Hf O O Ga O O O O Ga O Ga O Ge O Ge O O Ga O O Ga Ga O O", "tags": "001010011000010001111111000001010000111000110110110101100110010001101110211221221112112121212112221212111221111211212211222211222212122112121221111111111111111111111", "positions_angstrom": [[4.132, 8.754, 6.026], [2.688, 8.373, 5.324], [10.435, 9.683, 12.208], [7.721, 10.191, 6.387], [9.243, 9.086, 13.122], [3.812, 10.216, 6.634], [1.936, 1.716, 6.144], [4.14, 3.035, 10.265], [0.57, 8.456, 11.368], [5.612, 3.394, 6.738], [0.353, 2.418, 8.234], [10.269, 0.332, 6.74], [8.254, 7.881, 8.562], [9.346, 2.859, 10.404], [8.756, 3.938, 7.996], [3.432, 5.638, 8.444], [9.342, 2.672, 8.828], [0.982, 2.495, 15.474], [5.747, 6.216, 14.622], [6.612, 3.216, 10.961], [1.853, 7.489, 11.255], [5.707, 5.478, 10.22], [8.246, 2.076, 12.645], [2.955, 8.057, 10.144], [0.407, 1.832, 6.696], [3.043, 1.366, 8.414], [9.001, 9.326, 8.544], [4.945, 4.82, 6.315], [0.233, 7.231, 5.646], [4.69, 0.354, 10.067], [9.237, 6.753, 6.084], [1.526, 6.223, 10.229], [8.638, 3.799, 6.37], [2.546, 6.866, 9.069], [3.883, 5.871, 6.889], [1.753, 7.31, 6.172], [5.317, 9.646, 10.931], [6.896, 2.973, 12.538], [5.444, 8.164, 10.243], [9.83, 2.774, 5.869], [2.514, 5.866, 5.994], [5.71, 3.415, 8.342], [2.31, 1.237, 10.909], [1.733, 1.394, 12.418], [7.04, 8.724, 6.168], [5.597, 2.288, 13.228], [1.195, 10.434, 12.959], [8.46, 1.379, 8.35], [5.529, 3.848, 9.92], [0.424, 2.361, 12.429], [4.424, 7.41, 6.914], [6.407, 6.913, 10.672], [5.634, 8.903, 5.364], [4.72, 9.563, 13.866], [9.548, 1.907, 11.693], [9.16, 6.843, 7.707], [8.917, 5.226, 5.656], [3.565, 1.525, 9.932], [7.855, 7.158, 9.921], [3.354, 1.25, 6.845], [6.888, 8.104, 7.69], [7.168, 4.352, 13.34], [7.098, 3.296, 6.073], [4.581, 2.198, 6.334], [8.854, 0.055, 7.5], [2.92, 2.042, 13.28], [6.827, 10.051, 11.338], [1.863, 7.658, 7.791], [8.141, 6.806, 15.109], [2.545, 7.206, 12.705], [4.287, 2.009, 14.134], [8.114, 7.74, 5.421], [9.159, 1.507, 23.622], [7.242, 1.513, 18.039], [2.891, 3.825, 17.712], [6.35, 1.505, 23.672], [9.16, 5.01, 23.619], [8.18, 10.109, 18.055], [1.42, 3.256, 21.86], [3.916, 8.506, 23.623], [5.13, 8.302, 19.519], [2.102, 6.688, 18.385], [1.215, 8.486, 18.035], [10.454, 10.254, 23.248], [0.166, 2.721, 18.324], [3.938, 3.32, 19.428], [3.91, 1.512, 23.618], [6.293, 4.572, 16.349], [7.788, 1.507, 22.149], [3.166, 1.478, 19.879], [3.952, 6.755, 21.663], [2.931, 5.4, 15.064], [9.166, 8.508, 23.622], [6.358, 9.206, 13.962], [4.437, 6.596, 17.282], [3.908, 5.01, 23.623], [6.349, 5.005, 23.673], [3.945, 3.263, 21.663], [6.682, 4.872, 18.373], [5.204, 6.756, 23.248], [6.739, 8.729, 18.424], [2.539, 5.008, 22.147], [9.427, 3.436, 19.625], [9.212, 6.813, 19.459], [3.78, 6.734, 19.481], [6.67, 3.257, 21.859], [10.457, 6.756, 23.244], [7.467, 6.76, 18.204], [4.077, 3.104, 15.324], [8.024, 8.531, 20.053], [2.669, 4.893, 20.051], [9.196, 3.255, 21.665], [10.087, 6.317, 15.779], [9.85, 2.921, 16.452], [7.787, 5.007, 22.148], [3.928, 10.116, 19.456], [9.199, 10.255, 21.664], [1.101, 5.007, 23.67], [0.61, 4.83, 16.716], [9.517, 10.108, 19.552], [1.1, 1.505, 23.676], [6.357, 8.508, 23.674], [6.674, 10.256, 21.856], [5.2, 3.257, 23.246], [4.467, 0.463, 14.654], [8.186, 3.511, 18.058], [6.675, 6.758, 21.862], [5.207, 10.255, 23.247], [1.424, 10.257, 21.86], [3.95, 10.253, 21.665], [0.027, 8.325, 19.79], [9.2, 6.758, 21.662], [1.432, 7.704, 15.835], [2.543, 8.508, 22.148], [2.536, 1.507, 22.149], [8.347, 1.519, 19.859], [10.47, 5.184, 19.489], [1.426, 6.758, 21.854], [7.985, 5.022, 20.049], [10.45, 3.255, 23.249], [3.154, 9.387, 17.641], [7.792, 8.507, 22.15], [1.107, 8.505, 23.671], [2.669, 8.571, 20.025], [4.113, 8.305, 16.541], [4.372, 9.577, 12.302], [8.905, 4.525, 15.51], [5.986, 8.661, 16.553], [5.707, 0.133, 18.597], [4.619, 5.361, 15.832], [5.718, 2.876, 18.574], [1.469, 4.938, 18.394], [3.916, 8.4, 14.718], [2.047, 6.841, 14.356], [6.856, 7.162, 12.21], [7.31, 5.123, 14.886], [9.988, 7.365, 17.556], [9.772, 0.349, 11.262], [2.318, 3.627, 15.862], [0.507, 10.334, 18.336], [8.283, 1.668, 16.382], [6.609, 7.788, 15.073], [7.581, 8.86, 12.464], [0.468, 6.152, 14.045], [5.108, 5.156, 19.542]]}, "structure_after_r2SCAN": {"cell_angstrom": [10.5, 10.5, 29.0], "elements": "Si O Si O O O O O O Si O O Si O O O Si O O O Si O O O Si O O O O O Si O Si Si Si Si Si Si O O O O O Si Si O O O Si O O Si O Si Si O O Si O Si O O O O Si O O O O O Si O O Hf O O O O O O O O Hf Hf O Hf O O Hf O O O O O O O O O Hf Hf Hf Hf Hf Hf Hf O Hf O O O O O Hf Hf Hf Hf O O O Hf O O O Hf O O O Hf O O O O O Hf Hf O O O O Hf O Hf O O Ga O O O O Ga O Ga O Ge O Ge O O Ga O O Ga Ga O O", "tags": "001010011000010001111111000001010000111000110110110101100110010001101110211221221112112121212112221212111221111211212211222211222212122112121221111111111111111111111", "positions_angstrom": [[4.132, 8.754, 6.026], [2.688, 8.373, 5.324], [10.472, 9.585, 12.18], [7.721, 10.191, 6.387], [9.261, 9.09, 13.124], [3.812, 10.216, 6.634], [1.936, 1.716, 6.144], [4.161, 2.954, 10.29], [0.531, 8.292, 11.402], [5.612, 3.394, 6.738], [0.353, 2.418, 8.234], [10.269, 0.332, 6.74], [8.254, 7.881, 8.562], [9.385, 2.805, 10.412], [8.756, 3.938, 7.996], [3.432, 5.638, 8.444], [9.342, 2.672, 8.828], [0.966, 1.959, 15.3], [5.673, 5.659, 14.428], [6.641, 2.994, 10.865], [1.811, 7.338, 11.249], [5.784, 5.365, 10.319], [8.269, 1.778, 12.548], [2.932, 7.997, 10.207], [0.407, 1.832, 6.696], [3.043, 1.366, 8.414], [9.001, 9.326, 8.544], [4.945, 4.82, 6.315], [0.233, 7.231, 5.646], [4.665, 0.248, 10.058], [9.237, 6.753, 6.084], [1.497, 6.149, 10.155], [8.638, 3.799, 6.37], [2.546, 6.866, 9.069], [3.883, 5.871, 6.889], [1.753, 7.31, 6.172], [5.297, 9.558, 10.943], [6.954, 2.718, 12.422], [5.435, 8.044, 10.324], [9.83, 2.774, 5.869], [2.514, 5.866, 5.994], [5.71, 3.415, 8.342], [2.314, 1.154, 10.885], [1.76, 1.266, 12.399], [7.04, 8.724, 6.168], [5.661, 2.106, 13.199], [1.245, 10.302, 12.924], [8.46, 1.379, 8.35], [5.551, 3.758, 9.929], [0.451, 2.237, 12.419], [4.424, 7.41, 6.914], [6.45, 6.828, 10.732], [5.634, 8.903, 5.364], [4.763, 9.371, 13.887], [9.608, 1.771, 11.631], [9.16, 6.843, 7.707], [8.917, 5.226, 5.656], [3.573, 1.457, 9.927], [7.855, 7.161, 9.939], [3.354, 1.25, 6.845], [6.888, 8.104, 7.69], [7.347, 4.093, 13.164], [7.098, 3.296, 6.073], [4.581, 2.198, 6.334], [8.854, 0.055, 7.5], [2.982, 1.872, 13.249], [6.81, 9.998, 11.322], [1.863, 7.658, 7.791], [8.088, 6.317, 14.981], [2.47, 6.932, 12.681], [4.351, 1.784, 14.082], [8.114, 7.74, 5.421], [9.193, 0.823, 23.478], [7.244, 0.825, 17.869], [2.834, 3.176, 17.594], [6.384, 0.82, 23.528], [9.194, 4.325, 23.476], [8.196, 9.434, 17.907], [1.454, 2.572, 21.716], [3.949, 7.821, 23.479], [5.152, 7.624, 19.332], [2.068, 6.046, 18.271], [1.226, 7.854, 17.87], [10.488, 9.57, 23.105], [0.145, 2.093, 18.138], [3.929, 2.648, 19.25], [3.944, 0.828, 23.474], [6.32, 4.057, 16.201], [7.821, 0.822, 22.005], [3.186, 0.803, 19.745], [3.985, 6.071, 21.519], [2.842, 4.943, 14.86], [9.2, 7.824, 23.478], [6.398, 9.014, 13.982], [4.367, 5.964, 17.106], [3.941, 4.325, 23.48], [6.383, 4.321, 23.529], [3.979, 2.579, 21.519], [6.68, 4.195, 18.221], [5.238, 6.072, 23.105], [6.762, 8.03, 18.22], [2.573, 4.323, 22.003], [9.404, 2.753, 19.469], [9.224, 6.15, 19.328], [3.782, 6.075, 19.31], [6.704, 2.572, 21.715], [10.491, 6.072, 23.1], [7.494, 6.065, 18.08], [4.095, 2.854, 15.293], [8.026, 7.855, 19.904], [2.674, 4.226, 19.918], [9.23, 2.571, 21.521], [10.005, 5.752, 15.661], [9.812, 2.3, 16.284], [7.821, 4.322, 22.004], [3.959, 9.444, 19.301], [9.233, 9.57, 21.521], [1.134, 4.323, 23.526], [0.64, 4.268, 16.552], [9.52, 9.427, 19.411], [1.134, 0.821, 23.532], [6.39, 7.824, 23.53], [6.707, 9.571, 21.713], [5.233, 2.572, 23.103], [4.523, 0.276, 14.67], [8.169, 2.822, 17.903], [6.709, 6.073, 21.718], [5.241, 9.57, 23.103], [1.457, 9.572, 21.716], [3.984, 9.569, 21.522], [0.042, 7.659, 19.652], [9.234, 6.074, 21.518], [1.374, 7.194, 15.715], [2.576, 7.823, 22.005], [2.57, 0.823, 22.006], [8.347, 0.843, 19.714], [10.452, 4.508, 19.348], [1.46, 6.074, 21.711], [7.981, 4.322, 19.91], [10.484, 2.571, 23.105], [3.18, 8.73, 17.51], [7.826, 7.822, 22.006], [1.14, 7.821, 23.528], [2.705, 7.901, 19.894], [4.185, 7.7, 16.389], [4.391, 9.492, 12.329], [8.873, 3.985, 15.454], [6.059, 7.913, 16.355], [5.72, -0.55, 18.411], [4.569, 4.764, 15.634], [5.7, 2.203, 18.382], [1.453, 4.295, 18.285], [4.003, 8.141, 14.628], [1.908, 6.336, 14.225], [6.914, 7.112, 12.286], [7.303, 4.666, 14.795], [9.971, 6.742, 17.442], [9.881, 0.231, 11.164], [2.19, 3.211, 15.731], [0.535, 9.692, 18.24], [8.304, 0.994, 16.219], [6.524, 7.283, 14.625], [7.61, 8.882, 12.47], [0.338, 5.665, 13.893], [5.094, 4.481, 19.363]]}, "run_times": ["melt and quench of 2 cells with the learned potential PET-MAD, 64 runs (165 atoms): 2,608 to 5,691 s each on 4 vCPUs (AMD EPYC, Intel Xeon).", "r²SCAN relaxation, 128 runs (165 atoms): 103 to 816 s each on 16 vCPUs (AMD EPYC, Intel Xeon).", "HSE06 single point, 4 runs (165 atoms): 396 to 759 s each on 16 vCPUs (AMD EPYC)."]}